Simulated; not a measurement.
{"formula": "Gd4Si2O7S3", "space_group": "I4_1/amd", "property": "refractive index and optical absorption", "method": {"name": "r²SCAN by independent particles, moved to HSE06's gap, without excitons, local fields, phonons or spin–orbit coupling", "program": "dft", "known_error": "We have no test on magnets, and in our tests on 54 other crystals with direct gaps over 1.2 eV, it missed the refractive index measured below the gap by 3% on average."}, "notes": ["In a magnet one shift for all transitions is crude, and those within an ion's own shell, which colour many such crystals, are missing. r²SCAN misplaces the f levels of Gd, so the transitions from or to them are unreliable.", "The onsets share the error of HSE06's gap. In our tests on 150 semiconductors to which it gave 1 to 4 eV, HSE06 missed the measured gap by 0.3 eV on average, and was up to about 1 eV too narrow in ionic ones.", "Coordinates of k are in the reciprocal axes of the conventional cell.", "The remaining notes are on the crystal's structure and ground state.", "The gap in r²SCAN is typically 20 to 30% too narrow, by our tests.", "r²SCAN can choose the wrong magnetic order, or give one to a crystal that really has none."], "caution": "The crystal's structure or ground state is in some doubt; see the notes after the results.", "values": {"refractive_index_at_long_wavelengths": 2.17, "electronic_permittivity": 4.69, "refractive_index_at_589_nm": 2.24, "refractive_index_at_589_nm_by_polarisation": {"across c": 2.23, "along c": 2.24}, "birefringence_at_long_wavelengths": 0.0, "birefringence_at_589_nm": 0.001, "abbe_number": 23, "onset_of_direct_absorption_at_1_per_μm_eV": 3.59, "onset_above_band_gap_eV": 0.21, "onset_of_direct_absorption_at_10_per_μm_eV": 4.49, "direct_absorption_at_589_nm_per_μm": 0, "efficiency_of_an_ideal_solar_cell_0.5_μm_thick_by_direct_absorption_percent": 0.9}, "structure": {"origin_choice": 2, "cell": {"a": 11.775, "c": 13.828}, "sites": [["Gd", "16g", 0.1717, 0.4217, 0.875], ["Gd", "16h", 0, 0.0135, 0.342], ["Si", "16h", 0, 0.1252, 0.0969], ["O", "8e", 0, 0.25, 0.1476], ["O", "16h", 0, 0.0198, 0.1744], ["O", "32i", 0.121, 0.1092, 0.0423], ["S", "4a", 0, 0.75, 0.125], ["S", "4b", 0, 0.25, 0.375], ["S", "16f", 0.3527, 0, 0]], "relaxed_in": "r²SCAN", "starting_structure": "a measured one from the Crystallography Open Database"}, "ground_state": {"method": "r²SCAN", "program": "dft", "energy_above_hull_meV_per_atom": 0, "magnetic_order": "ferrimagnetic", "kind_of_order_is_decided_in_this_method": false}, "notes_on_the_results": {"notes": ["Every transition is moved up by 0.91 eV, which makes the least direct gap 3.39 eV, as in HSE06. That is also its band gap.", "The transition across r²SCAN's least direct gap, at a point near k = (0, 0, 0.57), is forbidden or nearly so: its Kane energy 2|p|²/m is under 0.01 eV. The first transition at that point whose mean Kane energy is 1 eV or more lies 1.26 eV higher.", "Some polarisation reaches 1 per μm at 3.53 eV, and at 3.65 eV all of them do, a spread of 0.12 eV. By axis, it is first reached at 3.65 eV across c and 3.53 eV along c.", "Up to 10 eV, the mean ε₂, smoothed by 0.1 eV, has a peak of 6.0 at 6.9 eV.", "The remaining notes are on the crystal's structure and ground state.", "The magnetic order is undecided, since the lowest states are too close to rank with confidence. Its opposed Gd moments are equal, as in an antiferromagnet, and it counts as ferrimagnetic only because no symmetry relates their sites."]}, "run_times": {"this_property": ["HSE06 single point with band energies (64 atoms, 4 k-points, bands at 4 k-points, spin-polarised): 3.4 min on 32 vCPUs (Intel Xeon).", "r²SCAN single point with independent-particle optics (64 atoms, 4×4×4 k-mesh, 671 bands, k·p interpolation between the k-points, spin-polarised): 7.1 min on 16 vCPUs (Intel Xeon).", "r²SCAN single point with independent-particle optics (64 atoms, 4×4×4 k-mesh, 1 k-point for the optics, 284 empty bands, spin-polarised): 6.6 min on 16 vCPUs (Intel Xeon).", "Together these used 5.5 vCPU-hours."]}}